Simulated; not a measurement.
{"formula": "BaSr2Ag", "space_group": "Pnma", "property": "electric field gradients and quadrupole couplings", "method": {"name": "r²SCAN", "program": "dft", "known_error": "In our tests on 74 crystals, none a known magnet or with a U, 83 quadrupole couplings lay typically 10% from the measured ones, but small ones can be far off, and in four salts with nearly degenerate d orbitals Fe's Mössbauer splittings were mostly 1.6 to 3 times too large."}, "notes": ["The gradients are for atoms at rest. Vzz is the tensor's principal value of largest size. A coupling is the size of eQVzz/h, for the isotope's tabulated quadrupole moment Q (Stone, IAEA, INDC(NDS)-0833, 2021).", "The gradients are those of the magnetic state, whose order, uneven filling of the orbitals or slight distortion can give a site a gradient or an asymmetry that the structure's symmetry forbids. Where it makes a site's atoms differ, the largest is given. An NQR line leaves out the hyperfine field of that order, which would split it.", "The remaining notes are on the crystal's structure and ground state.", "r²SCAN can give a metal moments that are too large, or that the real one lacks, and can choose the wrong order."], "caution": "Some of these results are doubtful; see the notes after them.", "values": {"sites": {"Ba": {"Vzz_1e21_V_per_m2": 4.39, "asymmetry": 0.92, "Vzz_axis": "along b", "isotope": "137Ba", "quadrupole_coupling_size_MHz": 25.0, "highest_NQR_line_MHz": 14.2}, "Sr": {"Vzz_1e21_V_per_m2": 2.4, "asymmetry": 0.8, "isotope": "87Sr", "quadrupole_coupling_size_MHz": 17.7, "highest_NQR_line_MHz": 2.79}, "Ag": {"Vzz_1e21_V_per_m2": 5.8, "asymmetry": 0.52}}}, "structure": {"cell": {"a": 8.585, "b": 11.289, "c": 7.515}, "sites": [["Ba", "4c", 0.036, 0.25, 0.1415], ["Sr", "8d", 0.173, 0.0682, 0.6633], ["Ag", "4c", 0.3819, 0.25, 0.9271]], "relaxed_in": "r²SCAN", "starting_structure": "a calculated one from the Alexandria database"}, "ground_state": {"method": "r²SCAN", "program": "dft", "energy_above_hull_meV_per_atom": 18, "magnetic_order": "ferromagnetic"}, "notes_on_the_results": {"notes": ["At Sr and Ag, a coarser mesh of k-points may change the gradient by up to a quarter, or by 0.04 × 10²¹ V/m² where it is small.", "Where the asymmetry is near 1, Vzz's sign and axis say little."]}, "run_times": {"this_property": ["r²SCAN single point with electric field gradients, 2 runs (16 atoms, spin-polarised): 92 s (120 k-points) and 3.5 min (240 k-points) on 16 vCPUs (AMD EPYC)."]}}